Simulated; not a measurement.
{"formula": "TiNi2Zn", "space_group": "P4/mmm", "property": "relaxed structure and formation energy", "method": {"name": "r²SCAN", "program": "dft", "known_error": "On alloys and other crystals with few anions or none in our tests, it missed measured formation enthalpies by 0.05 eV per atom and volumes by 1.5% on average. Its competing phases and elements may have used any of our builds. Put on one zero, their energies agreed within 0.13 meV per atom in nine of ten, but about one magnetic run in fifty ended in another state."}, "notes": ["A learned potential took the relaxation's first steps, and DFT finished it. No distortion of lower symmetry was looked for, except any that an order of spins or orbitals brings, so the crystal may be unstable against one.", "The hull is built from a list of measured and predicted phases of these elements, in the same method. Most of those were relaxed by a learned potential and then loosely by DFT, which in a few left the potential's cell as it was.", "In our tests the cohesive energies of 22 transition metals missed by 0.4 eV per atom on average, and a compound carries its elements' errors in proportion.", "The states at the Fermi level are averaged over about 0.1 eV.", "The formation energy is relative to ω-Ti (lower in r²SCAN than its usual form), ferromagnetic fcc Ni and hcp Zn."], "values": {"formation_energy_eV_per_atom": -0.349, "energy_above_hull_meV_per_atom": 61, "cohesive_energy_eV_per_atom": 4.21, "band_gap_eV": 0.0, "states_at_fermi_level_per_eV_per_atom": 0.74, "unenhanced_sommerfeld_coefficient_mJ_per_K2_per_mol_of_atoms": 1.75, "density_g_per_cm3": 7.66, "volume_Å3_per_atom": 12.5, "magnetic_order": "none", "dimensions_of_bonding": 3, "is_polar": false, "nearest_neighbours_Å": {"Ti–Ni": 2.53, "Ni–Zn": 2.54}, "neighbours": {"Ti": "8 Ni at 2.53 Å, 2 Zn at 2.80 Å and 4 Ti at 2.99 Å", "Ni": "4 Ti at 2.53 Å, 4 Zn at 2.54 Å and 6 Ni (1 at 2.79, 1 at 2.80 and 4 at 2.99 Å)", "Zn": "8 Ni at 2.54 Å, 2 Ti at 2.80 Å and 4 Zn at 2.99 Å"}, "lowest_mixture_of_other_formulas": [{"formula": "TiNi3", "space_group": "P6_3/mmc", "share_of_atoms": 0.639, "formation_energy_eV_per_atom": -0.465, "structure_is_from": "the Materials Project"}, {"formula": "TiZn2", "space_group": "P6_3/mmc", "share_of_atoms": 0.271, "formation_energy_eV_per_atom": -0.29, "structure_is_from": "the Materials Project"}, {"formula": "Ni16Zn53", "space_group": "Cmce", "share_of_atoms": 0.09, "formation_energy_eV_per_atom": -0.201, "structure_is_from": "the Materials Project"}], "energy_above_that_mixture_meV_per_atom": 45}, "structure": {"cell": {"a": 2.99, "c": 5.593}, "sites": [["Ti", "1a", 0, 0, 0], ["Ni", "2h", 0.5, 0.5, 0.2497], ["Zn", "1b", 0, 0, 0.5]], "relaxed_in": "r²SCAN", "before_relaxation": {"source": "a calculated one from the Alexandria database", "space_group": "P4/mmm", "cell": {"a": 3.024, "c": 5.65}, "sites": [["Ti", "1a", 0, 0, 0], ["Ni", "2h", 0.5, 0.5, 0.2482], ["Zn", "1b", 0, 0, 0.5]]}}, "notes_on_the_results": {"notes": ["The crystal lies 61 meV per atom above another structure of this formula, one from the Materials Project in space group Fm-3m. That structure has a formation energy of −0.410 eV per atom and 12.3 Å³ per atom, and is listed with 4 atoms in its primitive cell. On its own mesh of k-points, that structure's gap is zero in r²SCAN.", "No lower state came from starting with parallel or opposed spins. The first, coarse run had moments, which died in the relaxation."]}, "run_times": {"relaxation_and_ground_state": ["The learned potential PET-OMat, first guess at the structure, which DFT may not use (4 atoms): 9 s on 4 vCPUs (AMD EPYC).", "r²SCAN single point, 12 runs: from 6 s (4 atoms, 648 k-points, light settings) to 26 s (8 atoms, 324 k-points, spin-polarised, light settings) on 4 vCPUs (Intel Xeon), summing to 2.8 min.", "r²SCAN relaxation, 2 runs (4 atoms, 720 k-points, spin-polarised): 29 s (7 steps) and 32 s (8 steps) on 4 vCPUs (Intel Xeon).", "r²SCAN relaxation (4 atoms, 4,096 k-points, 5 steps): 13 s on 16 vCPUs (Intel Xeon).", "r²SCAN single point with band energies (4 atoms, 810 k-points, bands at 364 k-points): 12 s on 4 vCPUs (Intel Xeon).", "Together these used 20 vCPU-minutes."]}}